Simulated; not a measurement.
{"formula": "NaLiCu2F8", "space_group": "I422", "property": "band gap", "method": {"name": "HSE06, without phonons or spin–orbit coupling, but for the values that name the coupling", "program": "dft", "known_error": "In our one test on a compound with trivalent Cu, Ag or Au, the mixed-valent AgO, HSE06's gap was a few tenths of an eV narrower than the measured one, though it often overstates other metals' gaps between d levels."}, "notes": ["If this gap lies between the filled and the empty d levels of Cu, HSE06 may overstate it, since in pyrite it sets such levels over 1 eV farther apart than GW does (Zhang and Jiang, 2021, Front. Chem. 9, 747972).", "Coordinates of k are in the reciprocal axes of the conventional cell."], "values": {"band_gap_eV": 3.84, "gap_type": "indirect", "valence_top_at": "zone-boundary point k = (0, 0, 1)", "conduction_bottom_at": "zone-boundary point k = (0.5, 0.5, 0)", "least_direct_gap_eV": 3.88, "least_direct_gap_at": "Γ", "band_gap_with_spin_orbit_eV": 3.83}, "structure": {"cell": {"a": 5.249, "c": 9.781}, "sites": [["Na", "2a", 0, 0, 0], ["Li", "2b", 0, 0, 0.5], ["Cu", "4d", 0, 0.5, 0.25], ["F", "16k", 0.1641, 0.324, 0.625]], "relaxed_in": "r²SCAN", "starting_structure": "a calculated one, made by putting other elements into a structure from the Materials Project or the Crystallography Open Database and relaxing it with the learned potential PET-OMat"}, "ground_state": {"method": "r²SCAN", "program": "dft", "energy_above_hull_meV_per_atom": 65, "band_gap_eV": 1.67, "magnetic_order": "none"}, "notes_on_the_results": {"notes": ["The gap with spin–orbit coupling is HSE06's, less the 0.01 eV that the coupling takes from the gap in r²SCAN on this structure.", "In hindsight, the test on AgO probably shows no error of HSE06's."]}, "run_times": {"this_property": ["HSE06 single point with band energies (12 atoms, 75 k-points, bands at 8 k-points): 20 s on 16 vCPUs (AMD EPYC).", "r²SCAN+SOC single point with band energies (12 atoms, 75 k-points, with a search for the band edges over many further k-points): 10 s on 16 vCPUs (AMD EPYC).", "Together these used 8.0 vCPU-minutes.", "Of these, the runs added for a study of the band edges with spin–orbit coupling (methods run: r²SCAN+SOC) used 2.7 vCPU-minutes.", "A calculation may also rest on runs that weren't added for it."]}}